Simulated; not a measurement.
{"formula": "RaOsF6", "space_group": "R-3m", "property": "refractive index and optical absorption", "method": {"name": "r²SCAN by independent particles, moved to HSE06's gap, without excitons, local fields, phonons or spin–orbit coupling", "program": "dft", "known_error": "We have no test on magnets, and in our tests on 54 other crystals with direct gaps over 1.2 eV, it missed the refractive index measured below the gap by 3% on average."}, "notes": ["Spin–orbit coupling, which is left out, may change the gap and this spectrum.", "The onsets share the error of HSE06's gap. In our one test on a magnet of a 4d or 5d metal HSE06's gap was about 2 eV wider than the measured one, and in 44 magnetic insulators of 3d metals it missed by 0.7 eV on average.", "Coordinates of k are in the reciprocal axes of the conventional cell.", "The remaining notes are on the crystal's structure and ground state.", "Nearly all the compounds of Ra from which the hull is built are copies of like elements' compounds, so a missing competing phase is likelier than usual.", "With spin–orbit coupling a gap in r²SCAN is usually too narrow, so it needn't be nearer the real one than the gap without.", "The magnetic orders were compared without spin–orbit coupling, which is strong on Os, and can change which is lowest.", "r²SCAN can choose the wrong magnetic order, or give one to a crystal that really has none."], "caution": "Some of these results are doubtful; see the notes after them.", "values": {"refractive_index_at_long_wavelengths": 1.63, "electronic_permittivity": 2.65, "refractive_index_at_589_nm": 1.68, "refractive_index_at_589_nm_by_polarisation": {"across c": 1.67, "along c": 1.69}, "birefringence_at_long_wavelengths": 0.029, "birefringence_at_589_nm": 0.024, "abbe_number": null, "onset_of_direct_absorption_at_1_per_μm_eV": 2.3, "onset_above_band_gap_eV": 0.08, "onset_of_direct_absorption_at_10_per_μm_eV": 6.72, "direct_absorption_at_589_nm_per_μm": 0, "efficiency_of_an_ideal_solar_cell_0.5_μm_thick_by_direct_absorption_percent": 4.1}, "structure": {"cell": {"a": 7.683, "c": 7.318}, "sites": [["Ra", "3a", 0, 0, 0], ["Os", "3b", 0, 0, 0.5], ["F", "18h", 0.1184, 0.8816, 0.6568]], "relaxed_in": "r²SCAN", "starting_structure": "a guess, made by putting other elements into another crystal's structure, with its cell estimated from like compounds, by learned potentials and a fit to DFT's volumes"}, "ground_state": {"method": "r²SCAN", "program": "dft", "energy_above_hull_meV_per_atom": 0, "magnetic_order": "ferromagnetic", "kind_of_order_is_decided_in_this_method": false}, "notes_on_the_results": {"notes": ["Every transition is moved up by 1.59 eV, which makes the least direct gap 2.30 eV, as in HSE06. The band gap in HSE06 is 2.22 eV, and without phonons nothing is absorbed between the two.", "The transition across r²SCAN's least direct gap, at a point near k = (0.33, 0.04, 0.04), is forbidden or nearly so: its Kane energy 2|p|²/m is under 0.01 eV. No transition at that point up to 3.0 eV higher has a mean Kane energy of 1 eV.", "Up to 9 eV, the mean ε₂, smoothed by 0.1 eV, has peaks of 0.13 at 5.5 eV, 2.2 at 7.3 eV and 0.29 at 8.3 eV.", "The mean index doesn't rise from 656 nm to 486, where it is 1.66 and 1.59, so it has no Abbe number.", "Sunlight (AM1.5G) offers 10.2 mA/cm² above the band gap of 2.22 eV, of which a film 500 nm thick on a mirror, with no reflection at its front, absorbs 2.4 by direct transitions. With only the radiative loss of a perfect absorber with that gap, a film's efficiency would be 4.1%. That is as uncertain as the absorption near the edge.", "The shift exceeds the gap that it corrects, so the strength of the absorption near the edge is uncertain. Where that absorption is strong, the index is uncertain too, even at long wavelengths. In a magnet one shift for all transitions is crude, and those within an ion's own shell, which colour many such crystals, are missing. If p, d or f levels of Os form a band edge, spin–orbit coupling mixes them, which can brighten a weak or forbidden transition, though not one that parity forbids.", "The remaining notes are on the crystal's structure and ground state.", "The magnetic order is undecided, since the lowest states are too close to rank with confidence.", "The gap depends on the order: in r²SCAN and on the same k-points, another state, with opposed spins and no net moment, has a gap that is 0.07 eV wider.", "Without a U, the gap in r²SCAN of a compound with moments on an open d shell can be several times too narrow.", "By the formula's charges, its Os has four 5d electrons, and in an octahedron spin–orbit coupling usually leaves such an ion with no moment (J = 0). So the real crystal may well have no moments on Os, and no order of them. In our tests K₂OsBr₆ and Ba₂YIrO₆ kept their moments even with the coupling, though both are really non-magnetic (Warzanowski et al., doi:10.1103/PhysRevB.108.125120, 2023; and Hammerath et al., arXiv:1707.06027, 2017)."]}, "run_times": {"this_property": ["HSE06 single point with band energies (8 atoms, 4×4×4 k-mesh, bands at 1 k-point, spin-polarised): 27 s on 16 vCPUs (Intel Xeon).", "r²SCAN single point with independent-particle optics, 2 runs (8 atoms, 432 k-points, spin-polarised): 69 s (1 k-point for the optics, 22 empty bands) and 20 min (37 empty bands, k·p interpolation between the k-points) on 4 vCPUs (Intel Xeon).", "Together these used 92 vCPU-minutes."]}}